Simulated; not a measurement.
{"material": "Sr(001) on Ti-ended Ti₅Si₃(0001) (Mn₅Si₃ structure)", "family": "metal films on silicides and a germanide", "design": {"metal": "Sr(001)", "substrate": "Ti5Si3(0001):Ti"}, "interface": "Sr(001) on Ti-ended Ti₅Si₃(0001) (Mn₅Si₃ structure)", "metal_structure": "fcc", "model": "A clean film on a clean face, at 0 K. It is strained to a common cell with at least six of its atoms to a layer, and never to a smaller one or a multiple of that, even where the two lattices match, so it usually meets the face at many different sites. The work of adhesion is the work to part them, or twice the metal's surface energy if that is less. The contact angle follows from it by the Young–Dupré equation.", "method": "r²SCAN+rVV10 with PAW at 450 eV, in the DFT code. The learned potential PET-MAD searched for the face's reconstruction and the film's placing, and DFT relaxed the lowest that it found, with the ceramic's lower half held and the film's outer layers rigid. There is no dipole correction. Each material's crystal and surface energy, and an insulator's band edges, were calculated once beforehand, and aren't among this design's timed runs.", "check_against_measurements": {"summary": "No measurement of wetting was found for these crystals, so the values are unchecked. On insulating oxides and halides, the same method's changes were 0.73 J/m² off, against 0.84 for predicting none.", "properties": {}}, "warnings": ["This face's ending names its highest atoms, or an ionic crystal's highest cation, which needn't make up its whole outer plane.", "To fit the cell, the film is strained by over 7% in one direction, far more than a thick film would hold. The work to part is that strained film's, while the metal's surface energy, which sets the contact angle and caps the work of adhesion, is the unstrained one."], "caution": "Some of these results are doubtful; see the notes after them.", "work_of_adhesion_J_per_m2": 0.84, "work_to_part_J_per_m2": 1.46, "work_to_part_before_sides_relax_J_per_m2": 1.71, "work_to_part_by_PET_MAD_J_per_m2": 1.17, "given_back_as_sides_relax_J_per_m2": {"film": 0.2, "ceramic": 0.05}, "contact_angle_degrees": 0, "metal_surface_energy_J_per_m2": 0.42, "ceramic_surface_energy_mean_of_both_faces_J_per_m2": 2.35, "first_layer_above_highest_ceramic_atom_angstrom": 1.97, "first_layer_to_nearest_ceramic_atom": {"Sr–Ti": {"least_angstrom": 3.2, "mean_angstrom": 3.25, "film_atoms": 8, "film_atoms_near_the_least": 8, "near_means_within_angstrom": 0.35}, "Sr–Si": {"least_angstrom": 3.21, "mean_angstrom": 3.33, "film_atoms": 8, "film_atoms_near_the_least": 7, "near_means_within_angstrom": 0.35}}, "in_the_top_angstrom_of_a_cell_of_the_bare_face": "2 Ti", "area_angstrom2": 143.5, "film_principal_strains": [0.0611, -0.0811], "angle_as_laid_between_film_shortest_in_plane_bond_and_face_shortest_repeat_degrees": 10.9, "k_mesh": [3, 3, 1], "crystals": ["Ti₅Si₃ is indexed in P63/mcm, with a = 7.432 Å, c = 5.100 Å, as DFT relaxed it. It started from the Crystallography Open Database's entry 1541130, which PET-MAD relaxed first."], "structure_relaxed_by_PET_MAD": {"cell_angstrom": [[0.0, -12.872, 0.0], [11.148, -6.436, 0.0], [0.0, 0.0, 31.52]], "elements": ["Ti", "Ti", "Ti", "Ti", "Ti", "Ti", "Ti", "Ti", "Ti", "Si", "Si", "Si", "Si", "Si", "Si", "Si", "Si", "Si", "Ti", "Ti", "Ti", "Ti", "Ti", "Ti", "Ti", "Ti", "Ti", "Ti", "Ti", "Ti", "Ti", "Ti", "Ti", "Si", "Si", "Si", "Si", "Si", "Si", "Si", "Si", "Si", "Ti", "Ti", "Ti", "Ti", "Ti", "Ti", "Ti", "Ti", "Ti", "Ti", "Ti", "Ti", "Ti", "Ti", "Ti", "Si", "Si", "Si", "Si", "Si", "Si", "Si", "Si", "Si", "Ti", "Ti", "Ti", "Ti", "Ti", "Ti", "Ti", "Ti", "Ti", "Ti", "Ti", "Ti", "Ti", "Ti", "Ti", "Si", "Si", "Si", "Si", "Si", "Si", "Si", "Si", "Si", "Ti", "Ti", "Ti", "Ti", "Ti", "Ti", "Sr", "Sr", "Sr", "Sr", "Sr", "Sr", "Sr", "Sr", "Sr", "Sr", "Sr", "Sr", "Sr", "Sr", "Sr", "Sr", "Sr", "Sr", "Sr", "Sr", "Sr", "Sr", "Sr", "Sr", "Sr", "Sr", "Sr", "Sr", "Sr", "Sr", "Sr", "Sr"], "positions_angstrom": [[1.872, -12.871, 5.673], [9.304, -12.871, 5.673], [5.588, -6.435, 5.673], [2.779, -8.059, 5.672], [10.211, -8.059, 5.672], [6.495, -14.495, 5.672], [6.495, -11.248, 5.672], [2.78, -4.812, 5.672], [10.211, -17.684, 5.672], [4.559, -12.871, 5.5], [0.844, -6.435, 5.5], [8.275, -6.435, 5.5], [1.438, -10.383, 5.5], [8.869, -10.383, 5.5], [5.153, -3.947, 5.5], [5.153, -8.924, 5.503], [1.437, -2.487, 5.503], [8.869, -15.36, 5.503], [3.716, -10.727, 6.614], [0.0, -4.291, 6.614], [7.432, -17.163, 6.614], [0.002, -8.58, 6.614], [7.434, -8.58, 6.614], [3.718, -15.016, 6.614], [5.597, -12.871, 8.087], [1.881, -6.435, 8.087], [9.313, -6.435, 8.087], [0.918, -11.282, 8.088], [8.35, -11.282, 8.088], [4.634, -4.845, 8.088], [4.635, -8.026, 8.089], [0.919, -1.59, 8.089], [8.351, -14.462, 8.089], [2.946, -12.872, 8.052], [10.378, -12.872, 8.052], [6.662, -6.436, 8.052], [2.244, -8.986, 8.053], [9.676, -8.986, 8.053], [5.96, -15.422, 8.053], [5.96, -10.321, 8.052], [2.244, -3.885, 8.052], [9.676, -16.757, 8.052], [-0.0, -8.581, 9.327], [7.432, -8.581, 9.327], [3.716, -2.145, 9.327], [3.716, -10.727, 9.327], [-0.0, -4.291, 9.327], [7.432, -4.291, 9.327], [1.856, -12.866, 10.617], [9.288, -12.878, 10.641], [5.568, -6.438, 10.568], [2.793, -8.037, 10.565], [10.216, -8.038, 10.616], [6.508, -14.482, 10.646], [6.509, -11.275, 10.596], [2.785, -4.825, 10.632], [10.217, -17.697, 10.64], [4.512, -12.875, 10.613], [0.792, -6.438, 10.63], [8.219, -6.432, 10.617], [1.46, -10.333, 10.617], [8.895, -10.345, 10.613], [5.18, -3.904, 10.63], [5.183, -8.979, 10.551], [1.459, -2.527, 10.643], [8.89, -15.402, 10.645], [3.731, -10.717, 11.91], [11.13, -10.731, 11.962], [7.444, -4.296, 11.967], [-0.009, -8.595, 11.963], [7.414, -8.591, 11.909], [3.725, -15.002, 11.964], [5.57, -12.881, 13.112], [1.865, -6.419, 13.125], [9.257, -6.424, 13.112], [0.935, -11.23, 13.116], [8.371, -11.268, 13.114], [4.629, -4.822, 13.122], [4.642, -8.047, 12.942], [0.922, -1.591, 13.152], [8.377, -14.508, 13.212], [2.921, -12.817, 13.223], [10.374, -12.913, 13.272], [6.596, -6.458, 13.132], [2.282, -8.941, 13.11], [9.647, -8.938, 13.21], [5.994, -15.436, 13.28], [5.973, -10.356, 13.17], [2.237, -3.88, 13.246], [9.683, -16.77, 13.306], [11.349, -15.069, 14.49], [7.32, -8.555, 14.398], [3.723, -2.074, 14.42], [3.731, -10.581, 14.407], [-0.077, -4.268, 14.415], [7.377, -4.483, 14.483], [13.356, -23.2, 16.576], [15.603, -26.539, 16.075], [20.912, -27.63, 16.443], [13.471, -31.925, 16.443], [17.656, -30.632, 16.258], [10.035, -25.833, 16.534], [17.282, -21.727, 16.598], [21.069, -36.503, 16.546], [11.284, -19.51, 20.002], [14.183, -24.478, 20.063], [18.288, -25.104, 19.409], [12.63, -28.343, 19.286], [16.77, -29.029, 19.858], [21.029, -29.962, 19.891], [15.449, -33.163, 19.903], [19.647, -33.995, 19.965], [12.677, -21.928, 22.988], [15.464, -26.755, 22.988], [19.644, -27.559, 22.988], [14.07, -30.778, 22.988], [18.251, -31.582, 22.988], [11.283, -25.95, 22.988], [16.857, -22.732, 22.988], [21.038, -36.409, 22.988], [11.283, -19.514, 26.02], [14.07, -24.341, 26.02], [18.251, -25.146, 26.02], [12.677, -28.364, 26.02], [16.857, -29.168, 26.02], [21.038, -29.973, 26.02], [15.464, -33.191, 26.02], [19.644, -33.996, 26.02]]}, "structure_relaxed_by_DFT": {"cell_angstrom": [[0.0, -12.872, 0.0], [11.148, -6.436, 0.0], [0.0, 0.0, 31.52]], "elements": ["Ti", "Ti", "Ti", "Ti", "Ti", "Ti", "Ti", "Ti", "Ti", "Si", "Si", "Si", "Si", "Si", "Si", "Si", "Si", "Si", "Ti", "Ti", "Ti", "Ti", "Ti", "Ti", "Ti", "Ti", "Ti", "Ti", "Ti", "Ti", "Ti", "Ti", "Ti", "Si", "Si", "Si", "Si", "Si", "Si", "Si", "Si", "Si", "Ti", "Ti", "Ti", "Ti", "Ti", "Ti", "Ti", "Ti", "Ti", "Ti", "Ti", "Ti", "Ti", "Ti", "Ti", "Si", "Si", "Si", "Si", "Si", "Si", "Si", "Si", "Si", "Ti", "Ti", "Ti", "Ti", "Ti", "Ti", "Ti", "Ti", "Ti", "Ti", "Ti", "Ti", "Ti", "Ti", "Ti", "Si", "Si", "Si", "Si", "Si", "Si", "Si", "Si", "Si", "Ti", "Ti", "Ti", "Ti", "Ti", "Ti", "Sr", "Sr", "Sr", "Sr", "Sr", "Sr", "Sr", "Sr", "Sr", "Sr", "Sr", "Sr", "Sr", "Sr", "Sr", "Sr", "Sr", "Sr", "Sr", "Sr", "Sr", "Sr", "Sr", "Sr", "Sr", "Sr", "Sr", "Sr", "Sr", "Sr", "Sr", "Sr"], "positions_angstrom": [[1.872, -12.871, 5.673], [9.304, -12.871, 5.673], [5.588, -6.435, 5.673], [2.779, -8.059, 5.672], [10.211, -8.059, 5.672], [6.495, -14.495, 5.672], [6.495, -11.248, 5.672], [2.78, -4.812, 5.672], [10.211, -17.684, 5.672], [4.559, -12.871, 5.5], [0.844, -6.435, 5.5], [8.275, -6.435, 5.5], [1.438, -10.383, 5.5], [8.869, -10.383, 5.5], [5.153, -3.947, 5.5], [5.153, -8.924, 5.503], [1.437, -2.487, 5.503], [8.869, -15.36, 5.503], [3.716, -10.727, 6.614], [0.0, -4.291, 6.614], [7.432, -17.163, 6.614], [0.002, -8.58, 6.614], [7.434, -8.58, 6.614], [3.718, -15.016, 6.614], [5.597, -12.871, 8.087], [1.881, -6.435, 8.087], [9.313, -6.435, 8.087], [0.918, -11.282, 8.088], [8.35, -11.282, 8.088], [4.634, -4.845, 8.088], [4.635, -8.026, 8.089], [0.919, -1.59, 8.089], [8.351, -14.462, 8.089], [2.946, -12.872, 8.052], [10.378, -12.872, 8.052], [6.662, -6.436, 8.052], [2.244, -8.986, 8.053], [9.676, -8.986, 8.053], [5.96, -15.422, 8.053], [5.96, -10.321, 8.052], [2.244, -3.885, 8.052], [9.676, -16.757, 8.052], [0.0, -8.581, 9.327], [7.432, -8.581, 9.327], [3.716, -2.145, 9.327], [3.716, -10.727, 9.327], [0.0, -4.291, 9.327], [7.432, -4.291, 9.327], [1.855, -12.863, 10.608], [9.286, -12.874, 10.623], [5.562, -6.438, 10.559], [2.797, -8.032, 10.552], [10.214, -8.037, 10.604], [6.506, -14.477, 10.623], [6.509, -11.274, 10.591], [2.787, -4.826, 10.605], [10.22, -17.699, 10.617], [4.513, -12.875, 10.593], [0.795, -6.432, 10.607], [8.217, -6.43, 10.613], [1.463, -10.327, 10.622], [8.894, -10.345, 10.596], [5.174, -3.903, 10.607], [5.181, -8.974, 10.536], [1.458, -2.523, 10.621], [8.89, -15.4, 10.613], [3.74, -10.727, 11.892], [11.137, -10.722, 11.932], [7.432, -4.277, 11.934], [-0.019, -8.574, 11.931], [7.417, -8.596, 11.891], [3.717, -15.003, 11.934], [5.584, -12.876, 13.063], [1.885, -6.424, 13.066], [9.264, -6.423, 13.08], [0.928, -11.239, 13.085], [8.36, -11.273, 13.068], [4.623, -4.833, 13.063], [4.636, -8.036, 12.912], [0.917, -1.585, 13.103], [8.357, -14.473, 13.107], [2.922, -12.823, 13.228], [10.372, -12.89, 13.27], [6.604, -6.455, 13.115], [2.277, -8.953, 13.075], [9.648, -8.941, 13.211], [5.977, -15.42, 13.271], [5.968, -10.345, 13.198], [2.241, -3.887, 13.237], [9.681, -16.765, 13.286], [11.323, -15.065, 14.43], [7.347, -8.533, 14.383], [3.703, -2.097, 14.388], [3.689, -10.592, 14.392], [-0.049, -4.254, 14.385], [7.388, -4.442, 14.419], [13.375, -23.231, 16.629], [15.517, -26.508, 16.019], [20.951, -27.623, 16.415], [13.434, -31.969, 16.408], [17.632, -30.597, 16.225], [9.981, -25.85, 16.493], [17.337, -21.664, 16.542], [21.093, -36.56, 16.495], [11.288, -19.49, 19.988], [14.19, -24.487, 20.095], [18.267, -25.137, 19.328], [12.696, -28.325, 19.152], [16.799, -29.042, 19.794], [21.069, -29.966, 19.826], [15.452, -33.184, 19.834], [19.676, -34.031, 19.937], [12.686, -21.932, 22.958], [15.473, -26.76, 22.958], [19.654, -27.564, 22.958], [14.08, -30.782, 22.958], [18.26, -31.587, 22.958], [11.293, -25.955, 22.958], [16.867, -22.737, 22.958], [21.047, -36.414, 22.958], [11.293, -19.519, 25.991], [14.08, -24.346, 25.991], [18.26, -25.15, 25.991], [12.686, -28.369, 25.991], [16.867, -29.173, 25.991], [21.047, -29.978, 25.991], [15.473, -33.196, 25.991], [19.654, -34.0, 25.991]]}, "work_of_adhesion_is_capped": "The calculated work to part is larger than the metal's own work of cohesion, so the work of adhesion is the latter. The work to part is the interface's, and a margin of under about 0.1 J/m² doesn't settle which would break first.", "notes_on_the_results": {"warnings": ["The first layer's atoms have moved sideways against one another by 1.1 Å in rms, so that layer has turned or rearranged under the rest of the film, and the results are for that structure. In PET-MAD this placing takes 1.17 J/m² to part, against a median of 1.17 for all 16."]}, "run_times": ["search of a film's placings with PET-MAD (128 atoms): 212 s on 16 vCPUs (AMD EPYC).", "r²SCAN+rVV10 relaxation of a slab, 5 runs (32 to 128 atoms): 68 to 568 s each on 16 vCPUs (AMD EPYC, Intel Xeon)."]}